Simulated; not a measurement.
{"fragment": "AlI3", "formula": "AlI3", "face": "Al₃Ti(110)", "about": "Part of a network of reactions for the thermal atomic layer deposition of Al3Ti on itself. The slab was cut from the crystal at rev-vdW-DF2's lattice (a = 3.833, c = 8.610 Å), and is 8.1 Å thick, with its lowest 57% of atoms held and Al outermost. In rev-vdW-DF2 it had the lowest surface energy of 23 endings of 9 low-index faces that aren't polar, each in its smallest cell, at chemical potentials midway between those of the film's equilibria with its two neighbouring solids. In rev-vdW-DF2's tests of this slab with Cl, CO and an adatom, a finer k-mesh than the energies' moved an energy of adsorption by up to 0.03 eV (1.9%), a wider cell (where the site was the same) by 0.007 eV (0.5%), and more held layers by 0.07 eV (4.5%), where the percentages are of those energies' mean size.", "method": "Plane-wave PAW DFT. rev-vdW-DF2 made the structures and vibrations, from starts that learned potentials proposed, and r²SCAN+rVV10, optB88-vdW and RPBE are single points on those structures. optB88-vdW is close kin to rev-vdW-DF2, so their agreement shows little, and RPBE has no dispersion, so it binds large fragments too weakly. A star marks what is adsorbed. Each fragment is alone in its cell on a clean face, where a film that grows is crowded and rough. Energies are electronic, with no zero-point energy unless they say so. The slab is Al66Ti18, with its lowest 48 atoms held, in a cell of 1.40 nm² by 25 Å, with a dipole correction. Its k-mesh is 2×2 shifted for structures and 3×3 shifted for energies, which are extrapolated from a Gaussian smearing of 0.2 eV. Each energy had a search for lower electronic states. rev-vdW-DF2's also tested for a magnet, and the other methods have spin only where it found one. Free molecules and solids were relaxed in rev-vdW-DF2 too, in cells and meshes of their own, and each method has one cutoff for them and the slab. Atoms count as bonded within 1.22 times the sum of their covalent radii plus 0.1 Å, and hollows of different stacking aren't told apart. Wavenumbers are with the slab held still, so by the reduced mass the stretch of a bond to one of its atoms is too low, by up to about half where that atom is much the lighter.", "search": "The learned potential PET-MAD relaxed 112 starts, which were made by bringing the free molecule down onto the face, and as that could put its centre on the slab, 48 more that were docked. It then tried 64 changes to the lowest. Another learned potential relaxed 144 more starts. DFT relaxed 4 of the proposed structures.", "known_errors": ["Against 9 binding energies of H, O and small molecules on Ru, Rh and Ir, derived from measurements, the mean absolute error was 0.33 eV (29% of the mean size) in rev-vdW-DF2, 0.49 (43%) in r²SCAN+rVV10, 0.33 (29%) in optB88-vdW and 0.29 (25%) in RPBE. In rev-vdW-DF2, all of them were too strong. RPBE's error is mostly that of NH₃ and two alkanes, which it binds too weakly or not at all. In rev-vdW-DF2, 7 differences between them of over 0.2 eV (0.61 on average) were 25% off, and 100% had the right sign. So rev-vdW-DF2 missed our pass mark (0.2 eV and 25%, with differences under 50% off and 85% right in sign). Trends between faces are barely tested. No measured case had a halogen, a precursor or a large ligand, or was on Mo or a compound.", "In all 26 whole reactions that were checked against tabulated enthalpies (of metal halides, carbonyls and RuO₄), all four methods put the way from the gaseous precursor to the film too far uphill, by a mean 1.6 to 1.9 eV a molecule (47% to 57% of the mean size). Their spread doesn't show this error, and how it's shared among the steps is unknown.", "A random 75 early fragments were searched again, about three times as hard and from another seed. In rev-vdW-DF2 that found a state over 0.1 eV lower (3% of a mean formation energy) in 6 of them, by at most 0.8 eV. The larger ones among them had had about 50 to 65 starts on PET-MAD, where later ones have 112."], "first_starts_that_became_something_else_on_PET-MAD": {"AlI2* + I*": 12}, "adsorption_energy_eV": {"reaction": "AlI3(g) → AlI3*", "rev-vdW-DF2": -2.43, "r²SCAN+rVV10": -2.47, "optB88-vdW": -2.38, "RPBE": -1.36, "range": "1.11 eV, 51% of their mean size (0.09 eV without RPBE)", "signs": "agree"}, "formation_energy_eV": {"reaction": "Al(solid) + 3 HI(g) → AlI3* + 1.5 H2(g)", "rev-vdW-DF2": -5.15, "r²SCAN+rVV10": -5.31, "optB88-vdW": -5.33, "RPBE": -4.04, "range": "1.29 eV, 26% of their mean size (0.18 eV without RPBE)", "signs": "agree"}, "desorption": {"about": "Whole, by detailed balance with an ideal gas, assuming that every collision sticks with no barrier, on 15 sites a nm². It may react sooner. The adsorbate's atoms vibrate harmonically on a rigid slab, with imaginary modes and those under 50 cm⁻¹ raised to that, which understates the entropy of what is loosely bound.", "°C": [200, 300, 400], "rev-vdW-DF2_zero_point_change_on_adsorbing_eV": 0.0, "free_energy_of_adsorption_at_10_Pa_eV": {"rev-vdW-DF2": [-1.1, -0.84, -0.58], "r²SCAN+rVV10": [-1.14, -0.88, -0.62], "optB88-vdW": [-1.05, -0.78, -0.52], "RPBE": [-0.02, 0.24, 0.5]}, "log10_rate_constant_per_s": {"rev-vdW-DF2": [-8.1, -3.8, -0.8], "r²SCAN+rVV10": [-8.6, -4.2, -1.1], "optB88-vdW": [-7.5, -3.3, -0.4], "RPBE": [3.3, 5.7, 7.3], "range": [11.9, 9.9, 8.4], "range_without_RPBE": [1.1, 0.9, 0.7]}}, "in_rev-vdW-DF2": {"bonded": "Al to 4 Al and 1 Ti; I to 1 Al (×3)", "bonds_to_the_slab_Å": {"Al1–Ti(s)": [2.65], "Al1–Al(s)": [2.87, 2.92, 2.93, 2.99], "I2–Al(s)": [2.88], "I3–Al(s)": [2.81], "I4–Al(s)": [2.96]}, "own_bonds_Å": {"Al1–I2": 2.76, "Al1–I3": 2.85, "Al1–I4": 2.71}, "bader_charge_e": -1.18, "bader_charges_e": {"Al1": 0.87, "I2": -0.69, "I3": -0.68, "I4": -0.69}, "work_function_eV": {"clean": 4.3, "with_it": 4.62}, "d_band_centre_of_the_bonded_atoms_when_clean_eV": 1.23, "largest_move_of_a_slab_atom_Å": 0.09, "wavenumbers_cm-1": "16 20 29 48 56 69 76 87 93 184 255 265", "structure_Å": "Al1 0.00 0.00 1.40; I2 0.57 -2.28 2.84; I3 1.93 1.62 2.73; I4 -1.97 1.19 2.82; Ti(s) -0.06 -0.04 -1.25; Al(s) -1.46 -2.18 -0.05; Al(s) 1.32 2.16 0.05; Al(s) 1.33 -2.24 0.06; Al(s) -1.47 2.14 0.05"}, "doubts": ["Some of these results are doubtful; see the notes after them."], "notes_on_the_results": {"doubts": ["In DFT 1 of its 4 starts didn't stay whole, and the lowest of those became AlI2* + I*, so this minimum may be a high and short-lived one, whose energy is no guide to how strongly the face binds it."]}, "run_times": ["a search for a fragment's poses with the learned potential PET-MAD (88 atoms): 531 s on 16 vCPUs (AMD EPYC).", "relaxations with a learned potential, and not DFT (88 atoms): 20 s on one shared H100.", "rev-vdW-DF2 relaxation of a slab, 5 runs (84 to 88 atoms): 22 to 144 s each on 16 vCPUs (AMD EPYC, Intel Xeon).", "rev-vdW-DF2 single point on a slab, with a search for lower electronic states, 3 runs (84 to 88 atoms): 16 to 228 s each on 16 vCPUs (AMD EPYC).", "r²SCAN+rVV10 single point on a slab, with a search for lower electronic states, 2 runs (84 to 88 atoms): 87 to 98 s each on 16 vCPUs (AMD EPYC).", "optB88-vdW single point on a slab, with a search for lower electronic states, 2 runs (84 to 88 atoms): 23 to 42 s each on 16 vCPUs (AMD EPYC).", "RPBE single point on a slab, with a search for lower electronic states, 2 runs (84 to 88 atoms): 21 to 47 s each on 16 vCPUs (AMD EPYC, Intel Xeon).", "rev-vdW-DF2 force constants of an adsorbate by finite differences in the DFT code (88 atoms): 188 s on 16 vCPUs (AMD EPYC)."]}